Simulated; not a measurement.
{"formula": "CsCd2ScBr8", "space_group": "C2/m", "property": "spin–orbit splittings at the band edges", "method": {"name": "r²SCAN with spin–orbit coupling", "program": "dft", "known_error": "In our tests on 11 semiconductors with no atom heavier than tellurium, r²SCAN's split-off energies were typically 5% under the measured ones (in Carrier and Wei, arXiv:cond-mat/0403409), while its gaps are usually too narrow, and its spin splittings have had only one test against measurement (Sakano et al., arXiv:1205.3005)."}, "notes": ["The bands, and so the gap, were made self-consistent with spin–orbit coupling, with no atom moved.", "The crystal has an inversion, which with time reversal keeps every level twofold, so no band's spins are split.", "Coordinates of k are in the reciprocal axes of the conventional cell.", "The remaining notes are on the crystal's structure and ground state.", "The gap of a halide in r²SCAN+rVV10 is typically 25 to 35% too narrow, by our tests."], "structure": {"cell": {"a": 11.17, "b": 7.504, "c": 9.832, "beta": 101.33}, "sites": [["Cs", "2a", 0, 0, 0], ["Cd", "4i", 0.3823, 0, 0.7072], ["Sc", "2c", 0, 0, 0.5], ["Br", "4i", 0.2294, 0, 0.4685], ["Br", "4i", 0.3235, 0, 0.9416], ["Br", "8j", 0.0496, 0.2452, 0.6968]], "relaxed_in": "r²SCAN+rVV10", "starting_structure": "a calculated one from the Alexandria database"}, "values": {"r²SCAN_gap_without_the_coupling_eV": 2.59, "r²SCAN_gap_with_the_coupling_eV": 2.51, "valence_top_at": "Γ", "conduction_bottom_at": "zone-boundary point k = (1, 0, −0.5)", "valence_spin_splitting_meV": 0, "valence_spin_splitting_coefficient_α_eV_Å": 0, "conduction_spin_splitting_meV": 0, "conduction_spin_splitting_coefficient_α_eV_Å": 0}, "ground_state": {"method": "r²SCAN+rVV10", "program": "dft", "energy_above_hull_meV_per_atom": 87, "magnetic_order": "none"}, "notes_on_the_results": {"notes": ["Without the coupling, neither edge is a threefold level that lies clear of the other bands, so no split-off energy is given."]}, "run_times": {"this_property": ["r²SCAN single point, 2 runs (12 atoms): 12 s (24 k-points) and 28 s (100 k-points) on 4 vCPUs (Intel Xeon).", "r²SCAN single point with band energies (12 atoms, 24 k-points, bands at 79 k-points): 13 s on 16 vCPUs (Intel Xeon).", "r²SCAN single point with band energies, 2 runs (12 atoms, 24 k-points, bands at 22 k-points): 21 to 28 s each on 4 vCPUs (Intel Xeon).", "r²SCAN+SOC single point with band energies (12 atoms, 24 k-points, with a search for the band edges over many further k-points): 16 s on 16 vCPUs (Intel Xeon).", "Together these used 14 vCPU-minutes."]}}